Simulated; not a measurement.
{"formula": "Cd2Cr2O7", "space_group": "P-1", "property": "relaxed structure and formation energy", "method": {"name": "r²SCAN+U (U = 1 eV on Cr)", "program": "dft", "known_error": "On oxides and halides with a U in our tests, it missed measured formation enthalpies by 0.03 eV per atom and volumes by 1% on average. Its competing phases and elements may have used any of our builds. Put on one zero, their energies agreed within 0.13 meV per atom in nine of ten, but about one magnetic run in fifty ended in another state."}, "notes": ["A learned potential took the relaxation's first steps, and DFT finished it. No distortion of lower symmetry was looked for, except any that an order of spins or orbitals brings, so the crystal may be unstable against one.", "The hull is built from a list of measured and predicted phases of these elements, in the same method. Most of those were relaxed by a learned potential and then loosely by DFT, which in a few left the potential's cell as it was.", "The energies of the metals with a U, and of O₂, F₂ and Cl₂, each have a shift that is fitted to measured formation enthalpies.", "A label such as Cd1 counts that element's sites, in the structure's order.", "The formation energy is relative to hcp Cd, Cr's fitted energy and O₂'s fitted energy.", "r²SCAN+U can choose the wrong magnetic order, or give one to a crystal that really has none."], "caution": "Some of these results are doubtful; see the notes after them.", "values": {"formation_energy_eV_per_atom": -1.686, "energy_above_hull_meV_per_atom": 35, "band_gap_eV": 0.59, "gap_is_direct": false, "least_direct_gap_eV": 0.71, "density_g_per_cm3": 5.19, "volume_Å3_per_atom": 12.83, "magnetic_order": "ferromagnetic", "kind_of_order_is_decided_in_this_method": false, "net_moment_μB_per_formula_unit": 2.0, "dimensions_of_bonding": 3, "is_polar": false, "nearest_neighbours_Å": {"Cr–O": 1.63, "Cd–O": 2.15}, "neighbours": {"Cd1": "6 O at 2.15 to 2.49 Å [CdO₆ octahedron, uneven bonds, angles 74 to 116°]", "Cd2": "7 O (6 at 2.23 to 2.48 and 1 at 2.87 Å) [1 more O at 3.25 Å]", "Cr1": "4 O (1 at 1.63, 2 at 1.64 and 1 at 1.68 Å) [CrO₄ tetrahedron]", "Cr2": "5 O at 1.75 to 2.08 Å [CrO₅ trigonal bipyramid]", "O1": "2 Cr at 1.64 and 2.08 Å (131° apart) and 1 Cd at 2.87 Å", "O2, O4, O5 and O6": "1 Cr at 1.63 to 1.76 Å and 2 Cd at 2.15 to 2.48 Å", "O3": "1 Cr at 1.68 Å and 3 Cd (1 at 2.33, 1 at 2.41 and 1 at 2.49 Å)", "O7": "2 Cr at 1.79 and 1.93 Å (99° apart) and 1 Cd at 2.23 Å"}, "shortest_distances_of_other_pairs_Å": {"Cr–Cr": 2.83, "Cd–Cr": 3.37, "Cd–Cd": 3.48}, "lowest_mixture_of_other_formulas": [{"formula": "CdCrO4", "space_group": "Cmcm", "share_of_atoms": 0.727, "formation_energy_eV_per_atom": -1.638, "structure_is_from": "the Materials Project"}, {"formula": "CdCr2O4", "space_group": "Fd-3m", "share_of_atoms": 0.212, "formation_energy_eV_per_atom": -2.118, "structure_is_from": "the Materials Project"}, {"formula": "CdO", "space_group": "Fm-3m", "share_of_atoms": 0.061, "formation_energy_eV_per_atom": -1.331, "structure_is_from": "the Materials Project"}], "energy_above_that_mixture_meV_per_atom": 35}, "structure": {"cell": {"a": 6.591, "b": 6.859, "c": 6.961, "alpha": 81.13, "beta": 66.12, "gamma": 80.05}, "sites": [["Cd", "2i", 0.2491, 0.0387, 0.2542], ["Cd", "2i", 0.2488, 0.6478, 0.6553], ["Cr", "2i", 0.212, 0.156, 0.7512], ["Cr", "2i", 0.2811, 0.5507, 0.1479], ["O", "2i", 0.0198, 0.7289, 0.0888], ["O", "2i", 0.123, 0.3497, 0.2446], ["O", "2i", 0.1558, 0.9915, 0.6299], ["O", "2i", 0.2598, 0.7175, 0.3232], ["O", "2i", 0.3599, 0.0384, 0.8847], ["O", "2i", 0.3542, 0.3182, 0.5729], ["O", "2i", 0.4337, 0.5917, 0.8684]], "relaxed_in": "r²SCAN+U (U = 1 eV on Cr)", "before_relaxation": {"source": "a guess, made by putting other elements into another crystal's structure, and relaxing or resizing it with learned potentials", "space_group": "P-1", "cell": {"a": 6.645, "b": 6.949, "c": 7.042, "alpha": 83.13, "beta": 63.98, "gamma": 80.18}, "sites": [["Cd", "2i", 0.2449, 0.0381, 0.2571], ["Cd", "2i", 0.2497, 0.6513, 0.6565], ["Cr", "2i", 0.2163, 0.1591, 0.7534], ["Cr", "2i", 0.2784, 0.5484, 0.15], ["O", "2i", 0.0239, 0.7236, 0.0846], ["O", "2i", 0.1225, 0.3495, 0.2422], ["O", "2i", 0.1661, 0.9939, 0.6279], ["O", "2i", 0.2475, 0.7187, 0.3268], ["O", "2i", 0.3591, 0.0436, 0.8855], ["O", "2i", 0.363, 0.3199, 0.5767], ["O", "2i", 0.4383, 0.5872, 0.869]]}}, "notes_on_the_results": {"notes": ["Through its 6 O, Cd1 shares edges with 4 Cd, and corners with 6 Cr. Through its 7 O, Cd2 shares edges with 3 Cd and 1 Cr, and corners with 7 Cr. Through its 4 O, Cr1 shares corners with 8 Cd and 1 Cr (Cr–O–Cr 131°). Through its 5 O, Cr2 shares edges with 1 Cd and 1 Cr, and corners with 5 Cd and 1 Cr (Cr–O–Cr 131°).", "Another structure of this formula, one built by analogy with a form of Cd₂V₂O₇, in space group C2/m, lies 41 meV per atom above the crystal.", "The relaxed crystal is itself among the listed phases, one built by analogy with a form of Cd₂V₂O₇.", "The magnetic order is undecided, since the lowest states are too close to rank with confidence.", "The gap depends on the order: in r²SCAN+U and on the same k-points, another state, with opposed spins and no net moment, has a gap that is 0.13 eV wider.", "Occupations of the d shells' natural orbitals, out of 1 for each spin, with U = 1 eV on Cr: Cr1, majority 0.45 × 2, 0.44 × 2, 0.43 and minority 0.44, 0.43 × 2, 0.42, 0.41; Cr2, majority 0.96, 0.95, 0.42, 0.41, 0.33 and minority 0.31, 0.30, 0.28, 0.17, 0.13.", "The electrons with a U may settle in several states, and this is the lowest that a search found in this cell.", "The band gap is indirect, from the zone-boundary point k = (0.5, 0, 0) to a point near k = (0.16, 0.23, 0.22). Both edges of the gap belong to the majority spin. The least direct gap within one spin lies at a point near k = (0.24, 0.21, 0.2). Here k is in the reciprocal axes of the conventional cell.", "In our tests on oxides of tetravalent or pentavalent Cr, so narrow a gap in r²SCAN with a U was typically a quarter of HSE06's. So it may be several times too narrow, though the only one that we could set against measurement was too wide."]}, "run_times": {"relaxation_and_ground_state": ["The learned potential PET-OMat, first guess at the structure, which DFT may not use (22 atoms): 10 s on 4 vCPUs (AMD EPYC).", "r²SCAN+U single point, 30 runs: from 9 s (22 atoms, 36 k-points, spin-polarised) to 2.6 min (44 atoms, 96 k-points, spin-polarised) on 16 vCPUs (Intel Xeon), summing to 18 min.", "r²SCAN+U single point (22 atoms, 48 k-points, light settings): 32 s on 4 vCPUs (Intel Xeon).", "r²SCAN+U search for the lowest filling of the orbitals, 2 runs (22 atoms, 12 k-points, spin-polarised, light settings): 20 s to 4.0 min each on 4 vCPUs (Intel Xeon).", "r²SCAN+U relaxation, 3 runs (22 atoms): from 37 s (168 k-points, 2 steps) to 70 s (72 k-points, spin-polarised, 8 steps) on 16 vCPUs (Intel Xeon), summing to 2.8 min.", "r²SCAN+U single point with band energies, 3 runs (22 atoms, 192 k-points, spin-polarised): from 59 s (bands at 15 k-points) to 1.9 min (bands at 260 k-points) on 16 vCPUs (Intel Xeon), summing to 4.1 min.", "Together these used 7.1 vCPU-hours."]}}